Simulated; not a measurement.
{"formula": "Sr2MgPt3Ga4", "space_group": "P-4m2", "property": "relaxed structure and formation energy", "method": {"name": "r²SCAN", "program": "our DFT code", "known_error": "On alloys and other crystals with few anions or none in our tests, it missed measured formation enthalpies by 0.05 eV per atom and volumes by 1.5% on average. Its competing phases and elements may have used any of our builds. Put on one zero, their energies agreed within 0.13 meV per atom in nine of ten, but about one magnetic run in fifty ended in another state."}, "notes": ["A learned potential took the relaxation's first steps, and DFT finished it. No distortion of lower symmetry was looked for, except any that an order of spins or orbitals brings, so the crystal may be unstable against one.", "The values with spin–orbit coupling rest on a further run, with no atom moved. All the others leave it out. In our tests on six compounds, our DFT code and VASP differed by 0.01 eV per atom on average in the coupling's effect on the formation energy.", "The hull is built from a list of measured and predicted phases of these elements, in the same method. Most of those were relaxed by a learned potential and then loosely by DFT, which in a few left the potential's cell as it was.", "In our tests the cohesive energies of 22 transition metals missed by 0.4 eV per atom on average, and a compound carries its elements' errors in proportion.", "The states at the Fermi level are averaged over about 0.1 eV.", "A label such as Pt1 counts that element's sites, in the structure's order.", "The formation energy is relative to fcc Sr (ferromagnetic in r²SCAN, unlike the real metal; the moments lower that metal by about 8 meV per Sr atom), hcp Mg, fcc Pt and α-Ga.", "Our list of phases has no other structure of this formula, so none was compared."], "values": {"formation_energy_eV_per_atom": -0.801, "energy_above_hull_meV_per_atom": 66, "cohesive_energy_eV_per_atom": 4.17, "band_gap_eV": 0.0, "states_at_fermi_level_per_eV_per_atom": 0.54, "unenhanced_sommerfeld_coefficient_mJ_per_K2_per_mol_of_atoms": 1.27, "density_g_per_cm3": 8.67, "volume_Å3_per_atom": 20.38, "magnetic_order": "none", "formation_energy_with_spin_orbit_eV_per_atom": -0.784, "band_gap_with_spin_orbit_eV": 0.0, "states_at_fermi_level_with_spin_orbit_per_eV_per_atom": 0.54, "dimensions_of_bonding": 3, "is_polar": false, "nearest_neighbours_Å": {"Pt–Ga": 2.54, "Mg–Ga": 2.66, "Sr–Pt": 3.31}, "neighbours": {"Sr": "6 Pt (4 at 3.31 and 2 at 3.56 Å), 8 Ga (4 at 3.32 and 4 at 3.40 Å) and 2 Mg at 3.56 Å", "Mg": "4 Ga at 2.66 Å, 4 Pt at 3.06 Å and 4 Sr at 3.56 Å [distorted cuboctahedron]", "Pt1": "4 Ga at 2.66 Å, 4 Mg at 3.06 Å and 4 Sr at 3.56 Å [distorted cuboctahedron]", "Pt2": "5 Ga (1 at 2.54 and 4 at 2.56 Å) and 4 Sr at 3.31 Å", "Ga1 and Ga2": "4 Pt at 2.56 Å, 4 Ga at 3.06 Å and 4 Sr at 3.40 Å [distorted cuboctahedron]", "Ga3": "3 Pt (1 at 2.54 and 2 at 2.66 Å), 2 Mg at 2.66 Å and 4 Sr at 3.32 Å"}, "lowest_mixture_of_other_formulas": [{"formula": "SrMgPt2Ga2", "space_group": "P-3m1", "share_of_atoms": 0.6, "formation_energy_eV_per_atom": -0.888, "structure_is_from": "Alexandria"}, {"formula": "SrPtGa2", "space_group": "Cmcm", "share_of_atoms": 0.4, "formation_energy_eV_per_atom": -0.835, "structure_is_by_analogy": true}], "energy_above_that_mixture_meV_per_atom": 66}, "structure": {"cell": {"a": 4.326, "c": 10.893}, "sites": [["Sr", "2g", 0, 0.5, 0.2592], ["Mg", "1a", 0, 0, 0], ["Pt", "1b", 0.5, 0.5, 0], ["Pt", "2g", 0, 0.5, 0.6253], ["Ga", "1c", 0.5, 0.5, 0.5], ["Ga", "1d", 0, 0, 0.5], ["Ga", "2g", 0, 0.5, 0.8584]], "relaxed_in": "r²SCAN", "before_relaxation": {"source": "a calculated one from the Alexandria database", "space_group": "P-4m2", "cell": {"a": 4.302, "c": 11.283}, "sites": [["Sr", "2g", 0, 0.5, 0.2598], ["Mg", "1a", 0, 0, 0], ["Pt", "1b", 0.5, 0.5, 0], ["Pt", "2g", 0, 0.5, 0.6268], ["Ga", "1c", 0.5, 0.5, 0.5], ["Ga", "1d", 0, 0, 0.5], ["Ga", "2g", 0, 0.5, 0.8553]]}}, "notes_on_the_results": {"notes": ["No lower state came from starting with parallel or opposed spins."]}, "run_times": {"relaxation_and_ground_state": ["The learned potential PET-MAD, first guess at the structure, which DFT may not use (10 atoms): 11 s on 4 vCPUs (AMD EPYC).", "Our DFT code, r²SCAN single point, 9 runs (10 atoms): from 12 s (196 k-points, light settings) to 34 s (192 k-points, spin-polarised, light settings) on 4 vCPUs (AMD EPYC), summing to 3.3 min.", "Our DFT code, r²SCAN single point, 3 runs (20 atoms, spin-polarised, light settings): from 15 s (98 k-points) to 24 s (96 k-points) on 16 vCPUs (AMD EPYC), summing to 54 s.", "Our DFT code, r²SCAN relaxation (10 atoms, 196 k-points, 6 steps): 10 s on 16 vCPUs (AMD EPYC).", "Our DFT code, r²SCAN single point with band energies (10 atoms, 256 k-points, bands at 121 k-points): 17 s on 16 vCPUs (AMD EPYC).", "Our DFT code, r²SCAN single point with density of states (10 atoms, 147 k-points, 1,176-point k-mesh for the density of states): 15 s on 16 vCPUs (AMD EPYC).", "Our DFT code, r²SCAN+SOC single point with density of states (10 atoms, 147 k-points, 1,176-point k-mesh for the density of states): 32 s on 16 vCPUs (AMD EPYC).", "Together these used 48 vCPU-minutes."]}}